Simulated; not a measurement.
{"formula": "AgGaTeSe", "space_group": "Cc", "property": "point defect", "of": {"defect": "Te vacancy"}, "method": {"name": "HSE06 supercell at one k-point, with the atoms held where r²SCAN+rVV10 left them after a search in PBEsol, and corrected for its size", "program": "VASP 6.6.1, with our DFT code for the band gap and the permittivities, and pydefect 0.10.1 for the correction", "known_error": "Seven anion vacancies' levels were 0.5 eV from measured ones on average."}, "notes": ["Charges from +2 to −4 were calculated, in a supercell of 48 atoms whose images lie 11.2 Å apart. There, at one mean-value k-point, away from Γ, VASP relaxed 20 defect structures with PBEsol, and then, with r²SCAN+rVV10, the best at each charge that the defect held. A relaxation stops, often at its first step in the second functional, once it is predicted to gain under 4 meV more in the first or 8 meV in the second, and that gain is counted. One that runs out of steps may have up to 50 meV left. The size correction (after Kumagai and Oba) uses a static permittivity of 11.2 to 11.7 by axis.", "The remaining notes are on the crystal's structure and ground state.", "r²SCAN+rVV10 puts Cu's and Ag's filled d levels too high, so such a compound's gap is typically 0.6 to 1.1 eV too narrow, and can close."], "caution": "Some of these results are doubtful; see the notes after them.", "values": {"host_band_gap_eV": 1.29, "stable_charges": [2, 0, -1, -2], "transition_levels": [{"charges": "+2/0", "above_valence_band_eV": 0.45, "below_conduction_band_eV": 0.84}, {"charges": "0/-1", "above_valence_band_eV": 0.92, "below_conduction_band_eV": 0.37}, {"charges": "-1/-2", "above_valence_band_eV": 1.17, "below_conduction_band_eV": 0.13}]}, "structure": {"cell": {"a": 8.706, "b": 8.704, "c": 7.113, "beta": 126.12}, "sites": [["Ag", "4a", 0, 0.135, 0], ["Ga", "4a", 0.0229, 0.3848, 0.4991], ["Te", "4a", 0.152, 0.1351, 0.7505], ["Se", "4a", 0.1268, 0.3899, 0.2485]], "relaxed_in": "r²SCAN+rVV10", "starting_structure": "a calculated one from the Open Quantum Materials Database"}, "ground_state": {"method": "r²SCAN+rVV10", "program": "our DFT code", "energy_above_hull_meV_per_atom": 12, "magnetic_order": "none"}, "notes_on_the_results": {"notes": ["VASP then ran HSE06 on six of the defect's structures and on the perfect cell, with the atoms held. Those are the states that were stable in r²SCAN or might become so, and the hybrid hasn't tested any other charge. The valence-band top is the perfect cell's highest level, moved by r²SCAN's step from its k-point to the true top, and the gap of 1.3 eV is HSE06's by our DFT code. These values leave out spin–orbit coupling, which narrows the ground state's gap by 0.09 eV.", "As the Fermi level rises through the gap, the defect's charge goes from +2 to 0, then −1, then −2. (+2/0) lies 0.45 eV above the valence-band top and 0.84 eV below the conduction-band bottom. It takes more than one electron at once (negative U), and there the charge +1 lies 0.53 eV higher. (0/−1) lies 0.92 eV above the valence-band top and 0.37 eV below the conduction-band bottom. (−1/−2) lies 1.17 eV above the valence-band top and 0.13 eV below the conduction-band bottom.", "Counting from the valence-band top, the study from r²SCAN+rVV10's energies, in the same gap, has (+2/0) at 0.17 eV; (0/−1) at 0.84 eV; (−1/−2) at 1.02 eV.", "At a charge of +2, its 2 nearest Ga (at first 2.61 Å away) move about 0.75 Å outwards, and its 2 nearest Ag (at first 2.77 Å away) move about 0.55 Å outwards. At a charge of 0, one Ag atom nearby moves 2.2 Å, into the empty site, and then has 2 Ga at 2.61 to 2.63 Å and 1 Ag at 3.05 Å. At a charge of −1, with one unpaired electron and 68% of the atoms' spin on two Ga, one Ag, one Te and one Se, one Ag atom nearby moves 2.1 Å, into the empty site, and then has 2 Ga at 2.56 to 2.62 Å, 1 Ag at 3.00 Å and 1 Te at 3.10 Å. At a charge of −2, one Ag atom nearby moves 2.0 Å towards the site, and then has 2 Ga at 2.54 to 2.60 Å, 1 Ag at 2.76 Å and 1 Te at 2.92 Å, while one other Ag atom moves 1.6 Å towards the site.", "That near the conduction-band bottom, and at so high a charge, (−1/−2) may not lie in the gap at all, given the error of the correction for the cell's size.", "At a charge of 0 and −1 it has in effect become Ag on Te's site beside a vacancy of Ag. No barrier to that change was calculated, so a plain vacancy may persist, with other levels. Only the nearest neighbours are listed, so longer bonds may be left out."]}, "run_times": {"this_property": ["Our DFT code, r²SCAN single point, 2 runs (8 atoms): 15 s (48 k-points) and 31 s (180 k-points) on 4 vCPUs (AMD EPYC).", "Our DFT code, r²SCAN single point with band energies (8 atoms, 5×5×5 k-mesh, bands at 171 k-points): 18 s on 16 vCPUs (AMD EPYC).", "Our DFT code, r²SCAN single point with band energies, 2 runs (8 atoms): 15 s (80 k-points, bands at 4 k-points) and 20 s (5×5×5 k-mesh, bands at 5 k-points) on 4 vCPUs (AMD EPYC).", "Our DFT code, HSE06 single point with band energies (8 atoms, 75 k-points, bands at 1 k-point): 1.8 min on 16 vCPUs (AMD EPYC).", "Our DFT code, HSE06 single point (8 atoms, 75 k-points): 94 s on 16 vCPUs (AMD EPYC).", "Our DFT code, r²SCAN DFPT Γ-point phonons, permittivity and Born charges with their ground state (8 atoms, 5×5×5 k-mesh, 294-point k-mesh for the density and further k-points of its own for the field's response): 3.2 min on 16 vCPUs (AMD EPYC).", "pydefect, finite-size charge corrections, 33 runs: 2 to 3 s each on 4 vCPUs, summing to 70 s.", "Its runs, timed or not, include those on the perfect crystal, and the semilocal search for the defect's structures."]}}